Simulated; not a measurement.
{"formula": "La5Ru2Pd", "space_group": "I4/mcm", "property": "plasma frequency and Fermi velocity", "method": {"name": "r²SCAN", "program": "The DFT code and BoltzTraP2 26.3.1", "known_error": "In our tests on 28 metals, its plasma frequencies missed the measured ones by 13% in the median and were mostly too high, most of all in the magnets Fe and FeSn, at 1.7 and 2.6 times the measured."}, "notes": ["BoltzTraP2 interpolated the bands from 2266 irreducible k-points. The sums over the Fermi surface are at 300 K, without spin–orbit coupling. The plasma frequency is Drude's, unscreened. All electrons are taken to have one mean free path λ, which isn't calculated. Correlations that make electrons heavier are left out."], "structure": {"cell": {"a": 7.859, "c": 13.977}, "sites": [["La", "4c", 0, 0, 0], ["La", "16l", 0.1674, 0.6674, 0.1345], ["Ru", "8h", 0.3588, 0.8588, 0], ["Pd", "4a", 0, 0, 0.25]], "relaxed_in": "r²SCAN", "starting_structure": "a calculated one from the Alexandria database"}, "values": {"plasma_frequency_eV": 2.52, "rms_fermi_velocity_1e5_m_per_s": 3.11, "resistivity_times_mean_free_path_1e-16_ohm_m2": 25.7, "lowest_plasma_frequency_eV": 2.31, "highest_plasma_frequency_eV": 2.9, "resistivity_times_mean_free_path_along_best_axis_1e-16_ohm_m2": 19.9, "resistivity_times_mean_free_path_along_worst_axis_1e-16_ohm_m2": 30.2}, "ground_state": {"method": "r²SCAN", "program": "dft", "energy_above_hull_meV_per_atom": 44, "magnetic_order": "none"}, "notes_on_the_results": {"notes": ["The plasma frequency is 2.31 eV in the ab plane and 2.90 along c, with a root mean square of 2.52. On their own k-mesh, these sums have 0.68 states per eV and atom at the Fermi level.", "The resistivity times λ is 30.2 × 10⁻¹⁶ Ω m² in the ab plane and 19.9 along c, with a harmonic mean of 25.7."]}, "run_times": {"this_property": ["r²SCAN single point with band energies, 13 runs (16 atoms, 5×5×5 k-mesh): from 12 s (bands at 27 k-points) to 1.7 min (bands at 755 k-points) on 16 vCPUs (AMD EPYC), summing to 12 min.", "BoltzTraP2, band interpolation and Boltzmann transport, 6 runs (16 atoms): from 4 s (10 bands, 27 irreducible k-points) to 42 s (11 bands, 2,266 irreducible k-points) on 4 vCPUs (AMD EPYC), summing to 69 s.", "Together these used 3.3 vCPU-hours."]}}